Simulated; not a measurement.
{"formula": "Ni6SnAs", "space_group": "P4/mmm", "property": "orbital make-up of the electronic states", "method": {"name": "r²SCAN, with Löwdin's projections of the states", "program": "our DFT code", "known_error": "In our tests on 61 crystals, our DFT code and VASP agreed within 0.05 eV on a centre and 1 point on a share nine times in ten, but another choice of orbitals often changes a share by 10 to 60% of itself, and typically moves a centre by 0.1 eV, or by 0.3 for an early metal's d and 0.7 for a metal's p."}, "notes": ["Our DFT code projects the states on free atoms' orbitals, made orthogonal by Löwdin's method, and our own script averages over energy, so counts and shares are approximate.", "A shell's centre is the mean energy of the middle 80% of its filled states, over all its element's atoms, and its marks are the means around their 10% and 90% points. Its count includes its share of the bonds, so a formally empty shell has one too.", "Energies are from the Fermi level, and states are counted down to −12 eV, or −17 for Sn 5s, Sn 5p, As 4s and As 4p. A shell may have gaps between its marks, so its centre is a mean and needn't be a level. Weight in a distant band can pull a mark far out, and the centre too.", "Densities of states are of both spins, and are converged to about 5%, except beside narrow peaks and in dips. Those at the Fermi level are averaged over about 0.1 eV, so beside a steep edge they take in its tail.", "The rest of the states lies in shells that aren't named, such as most elements' outer s, or in no orbital, as between the atoms. Most metals' empty p shells aren't projected on, so their neighbours' counts and shares take in part of that weight.", "These states are calculated without spin–orbit coupling, which would split Sn 5p."], "structure": {"cell": {"a": 3.624, "c": 7.217}, "sites": [["Ni", "1a", 0, 0, 0], ["Ni", "1b", 0, 0, 0.5], ["Ni", "4i", 0, 0.5, 0.2634], ["Sn", "1c", 0.5, 0.5, 0], ["As", "1d", 0.5, 0.5, 0.5]], "relaxed_in": "r²SCAN", "starting_structure": "a calculated one from the Alexandria database"}, "values": {"filled_shells": {"Ni 3d": {"electrons_per_atom": 8.9, "centre_eV": -2.08, "lower_mark_eV": -4.0, "upper_mark_eV": -0.8}, "Sn 5s": {"electrons_per_atom": 1.5, "centre_eV": -8.93, "lower_mark_eV": -10.9, "upper_mark_eV": -3.5}, "Sn 5p": {"electrons_per_atom": 2.9, "centre_eV": -4.87, "lower_mark_eV": -7.7, "upper_mark_eV": -2.4}, "As 4s": {"electrons_per_atom": 1.7, "centre_eV": -12.83, "lower_mark_eV": -14.1, "upper_mark_eV": -5.6}, "As 4p": {"electrons_per_atom": 3.7, "centre_eV": -5.9, "lower_mark_eV": -7.8, "upper_mark_eV": -3.0}}, "states_at_the_fermi_level_per_eV_per_atom": 0.5, "mean_states_per_eV_per_atom_in_ranges_from_the_fermi_level": {"−1.5 to 0 eV": 1.75, "−0.3 to 0 eV": 0.44, "0 to 0.3 eV": 0.88, "0 to 1.5 eV": 0.5}, "shares_at_the_fermi_level_percent": {"Ni 3d": 80, "As 4p": 10, "Sn 5p": 6, "the rest": 4}, "states_at_the_fermi_level_per_eV_per_atom_of_its_element": {"Ni 3d": 0.54, "Sn 5s": 0.007, "Sn 5p": 0.22, "As 4s": 0.013, "As 4p": 0.42}}, "ground_state": {"method": "r²SCAN", "program": "our DFT code", "energy_above_hull_meV_per_atom": 44, "magnetic_order": "none"}, "notes_on_the_results": {"notes": ["Within 1.5 eV of the Fermi level the density of states, per eV and atom and averaged over about 0.1 eV, is highest (3.91) at −1.45 eV. It stays above half of that from −1.73 to −0.98 eV, which reaches beyond those 1.5 eV. Within 1.5 eV of the Fermi level it is lowest (0.28) at +1.10 eV."]}, "run_times": {"this_property": ["Our DFT code, r²SCAN single point with density of states (8 atoms, 500 k-points, 2,916-point k-mesh for the density of states): 49 s on 4 vCPUs (AMD EPYC)."]}}